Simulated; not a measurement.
{"material": "amorphous SiO₂/largely crystalline HfO₂ with an oxide layer of 75% Dy and 25% Ce", "family": "dipole layers between amorphous silica and largely crystalline hafnia", "design": {"dopant": "Ce", "codopant": "Dy", "share": 75}, "added_cations_1e14_per_cm2": {"Ce": 1.81, "Dy": 5.44}, "method": "Learned potentials made this structure. NEP89 quenched the two films, and PET-MAD relaxed them, and then, with every mass set to 25 u, melted the middle of the stack at 5000 K, held it at 3200 K for 4.5 ps, cooled it to 1400 K in 9 ps and then to 100 K, and relaxed it. r²SCAN in our DFT code at 500 eV (PAW, Γ point, dipole correction) then relaxed it for up to 12 steps, towards 0.12 eV/Å. Atoms tagged 0 stayed where the potentials put them, and those tagged 2 moved as one body. The undoped stacks' and crystalline oxides' values were calculated beforehand in our DFT code, with the same PAW files. A threshold shift is the vacuum step of a blank, which is the same stack with a layer of HfO₂, less this stack's. The learned potential is poor for open 4f shells, so it melted Y in place of Dy, and only the DFT relaxation tells the two apart. There Dy is trivalent, with its 4f electrons held in the core, so their levels are left out of the gap.", "check_against_measurements": "This method missed its check: for six elements, differences between mean shifts were 0.32 V off, where 0.25 was allowed and predicting no change gives 0.44. That supports a large change's direction, and not its size. The other quantities are unchecked. No measured shift was compared for Ce. Measured with Dy alone, in other stacks: about −0.25 V from a 1 nm cap, of which an unknown share reached the interface (Van Elshocht et al., Journal of Vacuum Science and Technology B 27, 209, 2009).", "limits": "There is no silicon channel, gate metal or fixed charge, and the layer was put at the interface by hand. The potentials have no explicit long-range electrostatics. PET-MAD's energies favour large dipoles more than r²SCAN's do, so it probably exaggerates differences between layers. The slab's free faces can set its gap. The melt's height is fixed by an assumed volume for each oxide, which the added thickness mostly repeats.", "note": "This is one small glass. Its step scatters from glass to glass by 0.6 to 1.2 V, depending on the layer, so only the mean of many is a prediction. A state's shares are as our DFT code divides it among the atoms, and another division would give other shares.", "caution": "Some of these results are doubtful; see the notes after them.", "zero_of_the_shifts": "The blank only adds HfO₂ to HfO₂, which should shift nothing, yet its vacuum step lies 0.26 ± 0.05 V from that of the stack with no layer, for an unknown cause. So the zero of these shifts is unsure by about that much, and those from the blank were mostly more negative than the measured ones.", "threshold_shift_of_all_cells_V": {"mean": -0.515, "standard_error": 0.065, "cells": 123, "mean_from_the_stack_with_no_layer": -0.246}, "r2SCAN": {"vacuum_step_hafnia_less_silica_eV": -0.85, "slab_gap_eV": 1.59, "highest_filled_state_shares": {"Si": 0.0, "O": 0.95, "Hf": 0.05, "Dy": 0.0, "Ce": 0.0}, "lowest_empty_state_shares": {"Si": 0.0, "O": 0.04, "Hf": 0.0, "Dy": 0.0, "Ce": 0.95}, "threshold_shift_V": -0.31, "largest_force_left_eV_per_angstrom": 0.112, "dopants": {"Ce": {"effective_coordination_number": 5.38, "oxygen_bond_angstrom": 2.241, "share_of_its_oxygens_on_Si": 0.42, "share_of_its_oxygens_on_Hf": 0.5}, "Dy": {"effective_coordination_number": 5.59, "oxygen_bond_angstrom": 2.276, "share_of_its_oxygens_on_Si": 0.54, "share_of_its_oxygens_on_Hf": 0.46}}, "Si_O_Si_bridges": 41, "oxygens_on_one_Si": 14, "O_O_bonds": 0}, "structure_from_the_learned_potentials": {"cell_angstrom": [10.5, 10.5, 30.0], "elements": "Si Si O O Si O Si O Si Si O O O O O O Si O O Si O O Si O O O O O Si O O O O Si O O Si Si O O Si O Si Si O O Si Si O O O O O O Si O O O O O O O Si O O Si O Si Si O O Si O O O O O O Hf O Hf O O O Hf O O O O O O O Hf O O Hf O O O Hf O Hf Hf Hf Hf O Hf O Hf Hf O Hf O O O O O Hf O O Hf Hf O O Hf Hf O O O O O O O O O Hf Hf O O O Hf O Hf Hf O O Dy Dy O O O O O O O Dy Dy O O Dy O Ce Ce O Dy", "tags": "010100001110000111011110010011111110011000011100010101100011100111101110222111122111211111221222111121221221211221212112212121111211122211211112111111111111111111111", "positions_angstrom": [[4.026, 0.804, 6.354], [8.875, 4.386, 10.609], [7.85, 9.579, 5.508], [8.122, 5.756, 10.208], [6.425, 9.243, 6.265], [7.815, 1.216, 8.721], [9.622, 6.257, 6.183], [5.628, 2.714, 9.001], [4.494, 5.158, 12.833], [2.664, 2.59, 11.052], [9.364, 4.255, 12.193], [0.784, 2.546, 5.663], [5.471, 4.987, 5.714], [0.204, 5.222, 5.482], [9.85, 6.064, 7.802], [6.591, 7.669, 10.09], [6.898, 2.06, 9.782], [1.814, 9.747, 9.502], [6.724, 6.075, 7.775], [6.715, 6.253, 9.409], [10.235, 4.311, 9.773], [3.503, 3.71, 10.278], [0.475, 4.387, 12.623], [9.876, 7.841, 5.836], [8.093, 5.905, 5.673], [4.128, 8.011, 14.717], [2.8, 4.302, 5.602], [1.184, 4.244, 7.675], [5.789, 2.433, 15.342], [6.191, 1.514, 11.185], [1.645, 6.04, 9.553], [2.111, 1.715, 9.836], [8.744, 7.9, 18.378], [4.714, 4.022, 9.265], [5.584, 5.204, 9.894], [3.598, 0.368, 7.887], [8.024, 10.09, 8.631], [2.173, 6.375, 11.092], [6.632, 1.89, 16.596], [4.524, 2.376, 6.198], [1.084, 0.961, 5.966], [5.212, 10.276, 5.881], [9.383, 9.387, 6.077], [5.344, 2.223, 12.384], [1.014, 5.777, 12.063], [3.696, 1.923, 12.178], [1.238, 4.073, 6.063], [2.177, 0.593, 8.676], [4.113, 4.438, 7.855], [5.799, 1.686, 13.843], [6.049, 7.687, 5.867], [3.595, 5.819, 11.665], [2.629, 0.649, 5.485], [8.17, 9.815, 10.183], [0.319, 10.114, 13.424], [6.734, 9.429, 7.867], [9.28, 9.691, 7.683], [1.032, 0.646, 7.554], [7.899, 3.18, 10.339], [1.48, 3.178, 12.033], [2.348, 7.952, 11.254], [10.432, 10.447, 5.384], [4.257, 4.004, 6.297], [9.242, 9.812, 13.149], [8.707, 6.89, 13.07], [1.227, 9.058, 10.838], [10.323, 8.291, 10.728], [0.467, 5.274, 8.695], [5.624, 7.516, 14.579], [5.439, 3.871, 12.338], [1.199, 10.164, 12.054], [6.55, 6.152, 6.18], [5.456, 9.795, 23.804], [7.922, 8.376, 22.461], [2.907, 9.919, 23.917], [3.533, 4.616, 18.151], [9.234, 3.023, 16.474], [0.12, 1.178, 21.913], [2.338, 10.015, 18.569], [10.43, 9.947, 23.96], [9.758, 1.372, 23.607], [6.302, 8.466, 18.003], [0.192, 8.291, 21.952], [3.916, 6.498, 19.791], [9.525, 4.71, 23.474], [0.832, 1.272, 18.404], [0.65, 8.846, 14.434], [9.13, 6.505, 20.609], [8.615, 1.201, 18.338], [0.236, 4.702, 21.908], [3.018, 6.576, 23.845], [7.946, 4.524, 22.29], [4.852, 1.357, 19.955], [0.522, 3.035, 23.754], [8.391, 6.402, 23.935], [6.678, 9.98, 22.234], [6.493, 10.234, 20.087], [0.909, 4.798, 18.451], [5.397, 4.98, 21.775], [10.002, 4.829, 19.959], [5.486, 1.32, 21.998], [5.022, 8.234, 19.573], [4.161, 8.258, 23.355], [1.851, 3.031, 22.228], [7.305, 6.497, 17.794], [2.674, 8.286, 21.941], [1.563, 9.982, 22.311], [9.002, 3.058, 19.896], [4.213, 1.072, 23.608], [10.055, 1.305, 19.912], [1.167, 6.535, 20.237], [9.583, 8.051, 23.512], [0.331, 6.462, 23.816], [5.44, 8.228, 21.676], [2.752, 4.824, 22.0], [1.116, 2.912, 20.26], [5.739, 1.762, 24.616], [2.271, 2.981, 18.562], [1.19, 9.981, 20.258], [8.609, 2.982, 24.316], [6.887, 6.35, 22.417], [5.078, 4.71, 19.658], [7.997, 0.892, 22.886], [9.152, 9.892, 19.997], [4.281, 4.959, 23.509], [7.73, 3.074, 18.006], [8.703, 5.001, 18.237], [3.468, 8.291, 18.002], [8.864, 9.888, 16.521], [3.438, 3.036, 23.678], [1.552, 2.987, 16.509], [6.445, 6.437, 19.694], [1.785, 10.264, 16.62], [5.51, 6.788, 23.791], [2.691, 1.168, 22.086], [1.645, 6.486, 22.247], [7.866, 9.756, 18.384], [3.453, 1.325, 18.41], [5.97, 4.315, 24.296], [3.782, 3.099, 20.233], [2.305, 6.517, 18.513], [6.152, 4.708, 17.789], [10.197, 8.108, 19.861], [6.799, 2.829, 23.376], [0.992, 8.167, 18.286], [6.324, 3.958, 15.071], [7.788, 5.25, 14.137], [0.065, 4.824, 16.41], [0.672, 1.02, 14.229], [8.808, 6.236, 15.793], [3.531, 4.652, 14.03], [6.806, 8.489, 14.168], [2.109, 6.225, 16.459], [6.066, 6.616, 15.923], [0.523, 4.214, 14.21], [8.889, 8.372, 14.892], [2.318, 2.683, 14.497], [4.21, 2.661, 15.698], [6.217, 2.757, 19.437], [4.454, 4.941, 16.134], [3.955, 9.937, 19.947], [8.289, 8.224, 11.514], [10.318, 1.08, 16.421], [5.639, 6.222, 13.414], [2.321, 8.326, 15.769]]}, "structure_after_r2SCAN": {"cell_angstrom": [10.5, 10.5, 30.0], "elements": "Si Si O O Si O Si O Si Si O O O O O O Si O O Si O O Si O O O O O Si O O O O Si O O Si Si O O Si O Si Si O O Si Si O O O O O O Si O O O O O O O Si O O Si O Si Si O O Si O O O O O O Hf O Hf O O O Hf O O O O O O O Hf O O Hf O O O Hf O Hf Hf Hf Hf O Hf O Hf Hf O Hf O O O O O Hf O O Hf Hf O O Hf Hf O O O O O O O O O Hf Hf O O O Hf O Hf Hf O O Dy Dy O O O O O O O Dy Dy O O Dy O Ce Ce O Dy", "tags": "010100001110000111011110010011111110011000011100010101100011100111101110222111122111211111221222111121221221211221212112212121111211122211211112111111111111111111111", "positions_angstrom": [[4.026, 0.804, 6.354], [8.854, 4.351, 10.574], [7.85, 9.579, 5.508], [8.099, 5.716, 10.172], [6.425, 9.243, 6.265], [7.815, 1.216, 8.721], [9.622, 6.257, 6.183], [5.628, 2.714, 9.001], [4.487, 5.02, 12.736], [2.636, 2.549, 11.017], [9.35, 4.209, 12.157], [0.784, 2.546, 5.663], [5.471, 4.987, 5.714], [0.204, 5.222, 5.482], [9.85, 6.064, 7.802], [6.56, 7.65, 10.08], [6.881, 2.028, 9.774], [1.862, 9.707, 9.454], [6.724, 6.075, 7.775], [6.692, 6.237, 9.4], [10.216, 4.29, 9.746], [3.488, 3.662, 10.257], [0.46, 4.329, 12.582], [9.876, 7.841, 5.836], [8.093, 5.905, 5.673], [4.104, 7.794, 14.573], [2.8, 4.302, 5.602], [1.184, 4.244, 7.675], [5.74, 2.252, 15.239], [6.154, 1.4, 11.116], [1.649, 6.009, 9.552], [2.033, 1.707, 9.815], [8.705, 7.668, 18.18], [4.706, 4.009, 9.262], [5.564, 5.194, 9.897], [3.598, 0.368, 7.887], [8.024, 10.09, 8.631], [2.172, 6.341, 11.086], [6.563, 1.644, 16.473], [4.524, 2.376, 6.198], [1.084, 0.961, 5.966], [5.212, 10.276, 5.881], [9.383, 9.387, 6.077], [5.294, 2.087, 12.31], [1.027, 5.727, 12.071], [3.643, 1.821, 12.117], [1.238, 4.073, 6.063], [2.177, 0.593, 8.676], [4.113, 4.438, 7.855], [5.744, 1.503, 13.747], [6.049, 7.687, 5.867], [3.599, 5.771, 11.618], [2.629, 0.649, 5.485], [8.194, 9.814, 10.177], [0.277, 9.982, 13.319], [6.734, 9.429, 7.867], [9.28, 9.691, 7.683], [1.032, 0.646, 7.554], [7.871, 3.139, 10.372], [1.449, 3.124, 11.984], [2.334, 7.917, 11.244], [10.432, 10.447, 5.384], [4.257, 4.004, 6.297], [9.19, 9.703, 13.102], [8.67, 6.756, 12.978], [1.21, 8.989, 10.743], [10.327, 8.197, 10.592], [0.467, 5.274, 8.695], [5.614, 7.337, 14.48], [5.424, 3.729, 12.235], [1.118, 10.103, 11.94], [6.55, 6.152, 6.18], [5.382, 9.537, 23.607], [7.847, 8.118, 22.264], [2.832, 9.66, 23.72], [3.482, 4.366, 17.983], [9.163, 2.797, 16.302], [0.044, 0.922, 21.718], [2.294, 9.768, 18.377], [10.355, 9.688, 23.763], [9.683, 1.114, 23.41], [6.26, 8.23, 17.83], [0.119, 8.033, 21.758], [3.855, 6.248, 19.615], [9.45, 4.451, 23.277], [0.777, 1.0, 18.214], [0.623, 8.676, 14.27], [9.072, 6.275, 20.427], [8.557, 0.973, 18.165], [0.169, 4.441, 21.714], [2.943, 6.318, 23.648], [7.871, 4.266, 22.093], [4.791, 1.108, 19.769], [0.447, 2.777, 23.556], [8.316, 6.143, 23.738], [6.603, 9.722, 22.037], [6.431, 10.002, 19.891], [0.872, 4.546, 18.298], [5.331, 4.709, 21.581], [9.937, 4.602, 19.782], [5.411, 1.062, 21.801], [4.959, 7.983, 19.384], [4.086, 8.0, 23.158], [1.776, 2.773, 22.031], [7.259, 6.272, 17.63], [2.599, 8.027, 21.744], [1.488, 9.724, 22.114], [8.941, 2.822, 19.714], [4.138, 0.814, 23.411], [9.996, 1.064, 19.724], [1.097, 6.295, 20.035], [9.508, 7.793, 23.315], [0.256, 6.203, 23.619], [5.358, 7.987, 21.479], [2.677, 4.565, 21.803], [1.051, 2.634, 20.064], [5.664, 1.504, 24.419], [2.219, 2.729, 18.382], [1.122, 9.712, 20.056], [8.534, 2.723, 24.119], [6.812, 6.092, 22.22], [5.015, 4.454, 19.485], [7.922, 0.633, 22.689], [9.094, 9.648, 19.812], [4.206, 4.701, 23.312], [7.673, 2.846, 17.851], [8.672, 4.771, 18.054], [3.428, 8.031, 17.808], [8.841, 9.683, 16.378], [3.363, 2.778, 23.481], [1.474, 2.752, 16.366], [6.384, 6.204, 19.536], [1.785, 10.032, 16.426], [5.435, 6.53, 23.594], [2.616, 0.909, 21.889], [1.57, 6.228, 22.05], [7.811, 9.527, 18.217], [3.403, 1.079, 18.221], [5.895, 4.056, 24.098], [3.718, 2.843, 20.056], [2.259, 6.264, 18.335], [6.106, 4.483, 17.636], [10.152, 7.876, 19.661], [6.724, 2.571, 23.179], [0.946, 7.919, 18.064], [6.306, 3.76, 14.96], [7.764, 5.057, 13.971], [-0.024, 4.6, 16.299], [0.651, 0.878, 14.122], [8.737, 6.015, 15.654], [3.512, 4.478, 13.9], [6.795, 8.325, 14.117], [2.085, 5.965, 16.284], [6.021, 6.409, 15.807], [0.504, 4.076, 14.152], [8.891, 8.143, 14.786], [2.279, 2.522, 14.382], [4.163, 2.51, 15.593], [6.153, 2.51, 19.261], [4.406, 4.766, 15.994], [3.892, 9.685, 19.757], [8.284, 8.169, 11.448], [10.252, 0.871, 16.257], [5.664, 6.045, 13.313], [2.28, 8.077, 15.605]]}, "notes_on_the_results": {"known_limit": "Where our DFT code holds a lanthanide's 4f shell in the core, it uses pslibrary's PAW files with an added f projector. That projector was set by agreement with VASP, so a repeat in VASP isn't wholly independent. "}, "run_times": ["melt and quench of 2 cells with the learned potential PET-MAD, 64 runs (165 atoms): 2,135 to 6,013 s each on 4 vCPUs (AMD EPYC, Intel Xeon).", "r²SCAN relaxation in our DFT code, 128 runs (165 atoms): 300 to 4,334 s each on 16 vCPUs (AMD EPYC, Intel Xeon).", "HSE06 single point in our DFT code, 4 runs (165 atoms): 596 to 1,143 s each on 16 vCPUs (AMD EPYC, Intel Xeon)."]}